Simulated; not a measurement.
{"formula": "Sn3N4", "space_group": "Fd-3m", "property": "point defect", "of": {"defect": "interstitial H"}, "method": {"name": "HSE06 supercell at one k-point, with the atoms held where r²SCAN left them after a search in PBEsol, and corrected for its size", "program": "VASP 6.6.1, with our DFT code for the band gap and the permittivities, and pydefect 0.10.1 for the correction", "known_error": "Hydrogen's levels were 0.09 eV from measured ones on average in eight semiconductors."}, "notes": ["Charges from +1 to −1 were calculated, in a supercell of 84 atoms whose images lie 11.1 Å apart. There, at one mean-value k-point, away from Γ, VASP relaxed eleven defect structures with PBEsol, and then, with r²SCAN, the best at each charge that the defect held. A relaxation stops, often at its first step in the second functional, once it is predicted to gain under 4 meV more in the first or 8 meV in the second, and that gain is counted. One that runs out of steps may have up to 50 meV left. The size correction (after Kumagai and Oba) uses a static permittivity of 15.4.", "Only its likeliest places were calculated, so a lower one may have been missed. Only the nearest neighbours are listed, so longer bonds may be left out.", "A shallow level's depth isn't the hybrid's own, since the model takes its mass and permittivity from the study in r²SCAN."], "caution": "Some of these results are doubtful; see the notes after them.", "structure": {"origin_choice": 2, "cell": {"a": 9.037}, "sites": [["Sn", "8a", 0.125, 0.125, 0.125], ["Sn", "16d", 0.5, 0.5, 0.5], ["N", "32e", 0.259, 0.259, 0.259]], "relaxed_in": "r²SCAN", "starting_structure": "a calculated one from the Materials Project"}, "values": {"host_band_gap_eV": 1.64, "stable_charges": [1, 0], "transition_levels": [{"charges": "+1/0", "above_valence_band_eV": 1.64, "below_conduction_band_eV": 0.0, "kind": "shallow donor"}]}, "ground_state": {"method": "r²SCAN", "program": "our DFT code", "energy_above_hull_meV_per_atom": 89, "magnetic_order": "none"}, "notes_on_the_results": {"notes": ["VASP then ran HSE06 on two of the defect's structures and on the perfect cell, with the atoms held. Those are the states that were stable in r²SCAN or might become so, and the hybrid hasn't tested any other charge. The valence-band top is the perfect cell's highest level, moved by r²SCAN's step from its k-point to the true top, and the gap of 1.6 eV is HSE06's by our DFT code. These values leave out spin–orbit coupling, which hardly changes the ground state's gap.", "As the Fermi level rises through the gap, the defect's charge goes from +1 to 0. (+1/0) is shallow: no deeper state of its electron was found, and a hydrogen-like model with a calculated band mass of 0.13 free-electron masses binds it by under 0.01 eV. No negative state was found to be stable in the gap.", "Counting from the valence-band top, the study from r²SCAN's energies, in the same gap, has (+1/0) shallow, under 0.01 eV from the conduction-band bottom by a hydrogen-like model.", "At a charge of +1, it has 1 N at 1.03 Å.", "In HSE06 some of the charge is in a band at a charge of 0, so that state is left out.", "These further numbers aren't settled. A state at a charge of 0 isn't counted, since some of the charge is in a band. If it is counted, then by HSE06's own states, at +1 and 0, (+1/0) lies 1.00 eV inside the conduction band. The energy of so spread an electron depends on the cell. At its one k-point, the perfect crystal's lowest empty level lies 1.26 eV above the conduction-band bottom, and the electron gains up to 0.12 eV by exchange with itself.", "The remaining notes are on the crystal's structure and ground state.", "At its size, the gap in r²SCAN is typically 20 to 40% too narrow, by our tests, and can be under half the real one."]}, "run_times": {"this_property": ["Our DFT code, HSE06 single point with band energies (14 atoms, 5×5×5 k-mesh, bands at 1 k-point): 50 s on 16 vCPUs (AMD EPYC).", "Our DFT code, r²SCAN single point with band energies (14 atoms, 5×5×5 k-mesh, bands at 4 k-points): 6 s on 4 vCPUs (AMD EPYC).", "Our DFT code, r²SCAN DFPT Γ-point phonons, permittivity and Born charges with their ground state (14 atoms, 5×5×5 k-mesh, 7×7×7 k-mesh for the density and further k-points of its own for the field's response): 85 s on 4 vCPUs (AMD EPYC 9R45).", "pydefect, finite-size charge corrections, 12 runs: 2 to 4 s each on 4 vCPUs, summing to 32 s.", "Its runs, timed or not, include those on the perfect crystal, and the semilocal search for the defect's structures."]}}